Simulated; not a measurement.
{"formula": "Mn3Cu4Ge2", "space_group": "P-62m", "property": "magnetic moments under pressure", "method": {"name": "r²SCAN, from cells of slightly less and more volume with the shape and atoms relaxed, at 0 K", "program": "dft", "known_error": "In our tests of r²SCAN on three strongly magnetic metals, the net moment's fall with pressure was within 12% of the measured one in two of them, but three times too small in YFe₂, and in 29 crystals whose d ln m/d ln V was 1 or more, another meta-GGA found no magnetic order in half, and typically differed by a factor of two in the rest."}, "notes": ["r²SCAN can give V, Cr or Mn moments that are too large, or that the real metal lacks, and may then make it far too soft. In one test, on ten metals in which a third or more of the atoms were of those elements and had at least 1 μB, three bulk moduli were 24 to 43% below the measured ones, and the rest within 18%.", "The remaining notes are on the crystal's structure and ground state.", "r²SCAN can give a metal moments that are too large, or that the real one lacks, and can choose the wrong order.", "r²SCAN's large moments on Mn made several metals' volumes over 5% too large in our tests."], "structure": {"cell": {"a": 6.979, "c": 2.834}, "sites": [["Mn", "3f", 0.3652, 0, 0], ["Cu", "1a", 0, 0, 0], ["Cu", "3g", 0.7071, 0, 0.5], ["Ge", "2d", "1/3", "2/3", 0.5]], "relaxed_in": "r²SCAN", "starting_structure": "a calculated one from the Alexandria database"}, "values": {"log_moment_slope_with_log_volume": 0.57, "hydrostatic_bulk_modulus_GPa": 113}, "ground_state": {"method": "r²SCAN", "program": "dft", "energy_above_hull_meV_per_atom": 56, "magnetic_order": "ferromagnetic"}, "notes_on_the_results": {"notes": ["With 2% less and more volume (steps of 0.02 in ln V), and the shape and atoms relaxed, in the same magnetic order, the pressure changes by +2.36 and −2.17 GPa, which is a bulk modulus of 113 GPa. Each 1% of volume changes a by 0.25% and c by 0.51%.", "The integral of the spin density's size, which is 1.40 μB per atom, changes by −1.17% when squeezed and by +1.10% when stretched, so d ln m/d ln V is 0.57. The net moment changes by −0.101 and +0.090 μB per formula unit."]}, "run_times": {"this_property": ["r²SCAN relaxation in a fixed cell, 7 runs (9 atoms, 833 k-points, spin-polarised): from 14 s to 51 s (both of those: 3 steps) on 16 vCPUs, summing to 4.2 min."]}}